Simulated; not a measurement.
{"formula": "ScCo2NiB", "space_group": "P4/mmm", "property": "plasma frequency and Fermi velocity", "method": {"name": "r²SCAN", "program": "The DFT code and BoltzTraP2 26.3.1", "known_error": "In our tests on 28 metals, its plasma frequencies missed the measured ones by 13% in the median and were mostly too high, most of all in the magnets Fe and FeSn, at 1.7 and 2.6 times the measured."}, "notes": ["BoltzTraP2 interpolated the bands from 3756 irreducible k-points. The sums over the Fermi surface are at 300 K, without spin–orbit coupling. The plasma frequency is Drude's, unscreened. All electrons are taken to have one mean free path λ, which isn't calculated. Correlations that make electrons heavier are left out.", "These are the figures of the magnetic order that is given, and can change much with that order.", "The remaining notes are on the crystal's structure and ground state.", "r²SCAN puts the magnetic metals Cr, Fe and Co too low in energy beside many of their compounds, so one that has been made can seem unstable, most of all where that element is among its competing phases.", "r²SCAN can give a metal moments that are too large, or that the real one lacks, and can choose the wrong order."], "structure": {"cell": {"a": 3.866, "c": 3.881}, "sites": [["Sc", "1a", 0, 0, 0], ["Co", "2e", 0, 0.5, 0.5], ["Ni", "1c", 0.5, 0.5, 0], ["B", "1d", 0.5, 0.5, 0.5]], "relaxed_in": "r²SCAN", "starting_structure": "a calculated one from the Alexandria database"}, "values": {"plasma_frequency_eV": 1.85, "rms_fermi_velocity_1e5_m_per_s": 3.65, "resistivity_times_mean_free_path_1e-16_ohm_m2": 61.0, "lowest_plasma_frequency_eV": 1.77, "highest_plasma_frequency_eV": 2.0, "resistivity_times_mean_free_path_along_best_axis_1e-16_ohm_m2": 58.8, "resistivity_times_mean_free_path_along_worst_axis_1e-16_ohm_m2": 62.2}, "ground_state": {"method": "r²SCAN", "program": "dft", "energy_above_hull_meV_per_atom": 86, "magnetic_order": "antiferromagnetic"}, "notes_on_the_results": {"notes": ["The plasma frequency is 1.77 eV in the ab plane and 2.00 along c, with a root mean square of 1.85. On their own k-mesh, these sums have 0.11 states per eV and atom at the Fermi level.", "The resistivity times λ is 62.2 × 10⁻¹⁶ Ω m² in the ab plane and 58.8 along c, with a harmonic mean of 61.0."]}, "run_times": {"this_property": ["r²SCAN single point with band energies, 11 runs (5 atoms, 1,458 k-points, spin-polarised): from 8 s (bands at 221 k-points) to 33 s (bands at 939 k-points) on 16 vCPUs, summing to 3.0 min.", "BoltzTraP2, band interpolation and Boltzmann transport, 3 runs (5 atoms, 8 bands): from 5 s (565 irreducible k-points) to 14 s (1,377 irreducible k-points) on 4 vCPUs, summing to 25 s.", "BoltzTraP2, band interpolation and Boltzmann transport (5 atoms, 8 bands, 3,756 irreducible k-points): 47 s on 32 vCPUs (Intel Xeon).", "Together these used 74 vCPU-minutes."]}}